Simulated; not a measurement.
{"formula": "Hf3ZrO8", "space_group": "P-1", "property": "point defect", "of": {"defect": "interstitial H"}, "method": {"name": "DD-RSH-CAM supercell at one k-point, with the atoms held where r²SCAN left them after a search in PBEsol, and corrected for its size", "program": "VASP 6.6.1, with our DFT code for the band gap and the permittivities, and pydefect 0.10.1 for the correction", "known_error": "Hydrogen's levels were 0.13 eV from measured ones on average in eight semiconductors, though in wide gaps it came out deep where a shallow state is also seen."}, "notes": ["Charges from +1 to −1 were calculated, in a supercell of 96 atoms whose images lie 10.6 Å apart. There, at one mean-value k-point, away from Γ, VASP relaxed eleven defect structures with PBEsol, and then, with r²SCAN, the best at each charge that the defect held. A relaxation stops, often at its first step in the second functional, once it is predicted to gain under 4 meV more in the first or 8 meV in the second, and that gain is counted. One that runs out of steps may have up to 50 meV left. The size correction (after Kumagai and Oba) uses a static permittivity of 15 to 21 by axis.", "VASP then ran DD-RSH-CAM on four of the defect's structures and on the perfect cell, with the atoms held. Those are the states that were stable in r²SCAN or might become so, and the hybrid hasn't tested any other charge. The valence-band top is the perfect cell's highest level, moved by r²SCAN's step from its k-point to the true top, and the gap of 6.6 eV is DD-RSH-CAM's by our DFT code. These values leave out spin–orbit coupling, which hardly changes the ground state's gap. DD-RSH-CAM's share of exact exchange falls from 100% at short range to 22% at long range, which is the inverse of the crystal's electronic permittivity, and is half way between at 0.3 Å. Where a band edge is made of d levels whose shell isn't full, DD-RSH-CAM's gap can be far too wide: by 1 to 3 eV in the monoxides from MnO to NiO (Liu et al., 2020, J. Phys.: Condens. Matter 32, 015502). In our tests it is 0.7 eV too wide in TiO₂, whose shell is empty, and in LiCoO₂, whose cobalt has no moment, it is 6.5 eV where HSE06 gives 4.2.", "Only its likeliest places were calculated, so a lower one may have been missed. Only the nearest neighbours are listed, so longer bonds may be left out.", "The remaining notes are on the crystal's structure and ground state.", "The gap in r²SCAN is typically 20 to 30% too narrow, by our tests."], "structure": {"cell": {"a": 5.124, "b": 5.304, "c": 10.385, "alpha": 89.94, "beta": 89.92, "gamma": 80.54}, "sites": [["Hf", "2i", 0.2232, 0.2082, 0.4791], ["Hf", "2i", 0.2236, 0.2084, 0.9794], ["Hf", "2i", 0.2244, 0.7089, 0.7712], ["Zr", "2i", 0.224, 0.7088, 0.2711], ["O", "2i", 0.0497, 0.9791, 0.1281], ["O", "2i", 0.0504, 0.4769, 0.1206], ["O", "2i", 0.0526, 0.9777, 0.6284], ["O", "2i", 0.0536, 0.4797, 0.6207], ["O", "2i", 0.4289, 0.3458, 0.8335], ["O", "2i", 0.4303, 0.342, 0.3333], ["O", "2i", 0.4306, 0.844, 0.4175], ["O", "2i", 0.4314, 0.8451, 0.9164]], "relaxed_in": "r²SCAN", "starting_structure": "an ordered model of a disordered alloy, made by putting other elements into a structure from the Materials Project or the Crystallography Open Database and relaxing it with the learned potential PET-OMat"}, "values": {"host_band_gap_eV": 6.58, "stable_charges": [1, -1], "transition_levels": [{"charges": "+1/-1", "above_valence_band_eV": 4.71, "below_conduction_band_eV": 1.86}]}, "ground_state": {"method": "r²SCAN", "program": "our DFT code", "energy_above_hull_meV_per_atom": 0, "magnetic_order": "none"}, "notes_on_the_results": {"notes": ["As the Fermi level rises through the gap, the defect's charge goes from +1 to −1. (+1/−1) lies 4.71 eV above the valence-band top and 1.86 eV below the conduction-band bottom. It takes more than one electron at once (negative U), and there the charge 0 lies 1.07 eV higher.", "Counting from the valence-band top, the study from r²SCAN's energies, in HSE06's gap of 5.5 eV, has (+1/−1) at 3.85 eV. That puts (+1/−1) 1.66 eV below HSE06's conduction-band bottom.", "At a charge of +1, it has 1 O at 0.99 Å. At a charge of −1, it has 1 Zr at 1.99 Å, 1 Hf at 2.02 Å and 4 O at 2.14 to 2.26 Å."]}, "run_times": {"this_property": ["Our DFT code, r²SCAN DFPT permittivity and Born charges with their ground state (24 atoms, 40 k-points, further k-points of its own for the field's response): 30 s on 16 vCPUs (AMD EPYC).", "Our DFT code, RPA@r²SCAN dielectric matrix at one q-point with its ground state (24 atoms, 4 k-points, 1,162 empty bands, 150 eV screening cutoff): 43 s on 16 vCPUs (AMD EPYC).", "Our DFT code, DD-RSH-CAM single point (24 atoms, 18 k-points): 2.0 min on 16 vCPUs (AMD EPYC).", "Our DFT code, DD-RSH-CAM's screened stand-in single point with band energies (24 atoms, 18 k-points, bands at 2 k-points): 2.7 min on 16 vCPUs (AMD EPYC).", "Our DFT code, r²SCAN single point (24 atoms, 40 k-points): 18 s on 4 vCPUs (AMD EPYC).", "Our DFT code, HSE06 single point with band energies (24 atoms, 18 k-points, bands at 2 k-points): 1.8 min on 16 vCPUs (AMD EPYC).", "Our DFT code, r²SCAN single point with band energies (24 atoms, 72 k-points, bands at 4 k-points): 12 s on 16 vCPUs (AMD EPYC).", "Our DFT code, r²SCAN DFPT Γ-point phonons, permittivity and Born charges with their ground state (24 atoms, 40 k-points, further k-points of its own for the field's response): 94 s on 16 vCPUs (AMD EPYC).", "pydefect, finite-size charge corrections, 21 runs: 2 to 5 s each on 4 vCPUs (AMD EPYC), summing to 61 s.", "Its runs, timed or not, include those on the perfect crystal, and the semilocal search for the defect's structures."]}}